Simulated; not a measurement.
{"formula": "Sr2Pd2ZnAl", "space_group": "Ibam", "property": "electric field gradients and quadrupole couplings", "method": {"name": "r²SCAN", "program": "our DFT code", "known_error": "In our tests on 74 crystals, 83 quadrupole couplings of various elements lay typically 10% from the measured ones, and within 25% four times in five, though small ones can be far off."}, "notes": ["The gradients are for atoms at rest. Vzz is the tensor's principal value of largest size. A coupling is the size of eQVzz/h, for the isotope's tabulated quadrupole moment Q (Stone, IAEA, INDC(NDS)-0833, 2021).", "The gradient at Pd is what is left of large parts that cancel. In our repeats of gradients over 0.3 × 10²¹ V/m² that passed our other checks, our DFT code's and VASP's sizes differed by over a quarter at 3 of 36 sites of Pd and 12 of 55 of Pt."], "caution": "Some of these results are doubtful; see the notes after them.", "values": {"sites": {"Sr": {"Vzz_1e21_V_per_m2": 1.94, "asymmetry": 0.05, "isotope": "87Sr", "quadrupole_coupling_size_MHz": 14.3, "highest_NQR_line_MHz": 2.38}, "Pd": {"Vzz_1e21_V_per_m2": -1.93, "asymmetry": 0.05, "isotope": "105Pd", "quadrupole_coupling_size_MHz": 30.8, "highest_NQR_line_MHz": 9.23}, "Zn": {"Vzz_1e21_V_per_m2": -1.05, "asymmetry": 0.47, "isotope": "67Zn", "quadrupole_coupling_size_MHz": 3.1, "highest_NQR_line_MHz": 0.894}, "Al": {"Vzz_1e21_V_per_m2": 0.59, "asymmetry": 0.45, "Vzz_axis": "along a", "isotope": "27Al", "quadrupole_coupling_size_MHz": 2.11, "highest_NQR_line_MHz": 0.61}}}, "structure": {"cell": {"a": 6.168, "b": 15.216, "c": 6.149}, "sites": [["Sr", "8j", 0.2438, 0.1661, 0], ["Pd", "8j", 0.2382, 0.41, 0], ["Zn", "4a", 0, 0, 0.25], ["Al", "4b", 0.5, 0, 0.25]], "relaxed_in": "r²SCAN", "starting_structure": "a calculated one from the Alexandria database"}, "ground_state": {"method": "r²SCAN", "program": "our DFT code", "energy_above_hull_meV_per_atom": 42, "magnetic_order": "none"}, "notes_on_the_results": {"notes": ["At Al, a coarser mesh of k-points changes the gradient by 10%.", "By Löwdin's projections, Al's p orbital along the axis of Vzz holds 0.77 electrons, and the two across it 0.74 each on average. These counts move charge from anions to cations, so they compare only between sites with like neighbours, and to about 0.03 electron. In our tests an imbalance of under 0.2 electron followed the gradient poorly.", "At Sr, Pd and Zn, a coarser mesh of k-points may change the gradient by up to a quarter, or by 0.04 × 10²¹ V/m² where it is small."]}, "run_times": {"this_property": ["Our DFT code, r²SCAN single point with electric field gradients, 2 runs (12 atoms): 12 s (320 k-points) and 23 s (864 k-points) on 16 vCPUs (AMD EPYC).", "Our DFT code, r²SCAN single point (12 atoms, 320 k-points): 65 s on 16 vCPUs (AMD EPYC).", "Together these used 27 vCPU-minutes."]}}